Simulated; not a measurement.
{"formula": "BeCl2", "space_group": "I4_1/acd", "property": "orbital make-up of the electronic states", "method": {"name": "r²SCAN, with Löwdin's projections of the states", "program": "our DFT code", "known_error": "In our tests on 61 crystals, our DFT code and VASP agreed within 0.05 eV on a centre and 1 point on a share nine times in ten, but another choice of orbitals often changes a share by 10 to 60% of itself, and typically moves a centre by 0.1 eV, or by 0.3 for an early metal's d and 0.7 for a metal's p."}, "notes": ["Our DFT code projects the states on free atoms' orbitals, made orthogonal by Löwdin's method, and our own script averages over energy, so counts and shares are approximate.", "A shell's centre is the mean energy of the middle 80% of its filled states, over all its element's atoms, and its marks are the means around their 10% and 90% points. Its count includes its share of the bonds, so a formally empty shell has one too.", "Energies are from the valence-band top, and states are counted down to −17 eV. A shell may have gaps between its marks, so its centre is a mean and needn't be a level. Weight in a distant band can pull a mark far out, and the centre too.", "The shares of the highest filled and the lowest empty state are means over any states that are degenerate with them. Those within 0.3 eV can differ, since a flatter band nearby can outweigh that state.", "The remaining notes are on the crystal's structure and ground state.", "The gap of a halide in r²SCAN is typically 25 to 35% too narrow, by our tests."], "caution": "Some of these results are doubtful; see the notes after them.", "structure": {"origin_choice": 2, "cell": {"a": 10.841, "c": 18.035}, "sites": [["Be", "32g", 0.0844, 0.125, 0.311], ["Cl", "16d", 0, 0.25, 0.0061], ["Cl", "16e", 0.1809, 0, 0.25], ["Cl", "32g", 0.0394, 0.0356, 0.8755]], "relaxed_in": "r²SCAN", "starting_structure": "a measured one from the Crystallography Open Database"}, "values": {"filled_shells": {"Cl 3p": {"electrons_per_atom": 5.3, "centre_eV": -1.54, "lower_mark_eV": -3.7, "upper_mark_eV": -0.2}}, "shares_within_0.3_eV_of_the_valence_band_top_percent": {"Cl 3p": 99, "the rest": 1}, "shares_within_0.3_eV_of_the_conduction_band_bottom_percent": {"Cl 3p": 16, "the rest": 84}, "shares_of_the_highest_filled_state_percent": {"Cl 3p": 99, "the rest": 1}, "shares_of_the_lowest_empty_state_percent": {"Cl 3p": 18, "the rest": 82}}, "ground_state": {"method": "r²SCAN", "program": "our DFT code", "energy_above_hull_meV_per_atom": 0, "magnetic_order": "none"}, "notes_on_the_results": {"notes": ["The rest of the states lies in shells that aren't named, such as most elements' outer s, or in no orbital, as between the atoms. At the conduction-band bottom it is so large that the named shells are a poor description."]}, "run_times": {"this_property": ["Our DFT code, r²SCAN single point with density of states (48 atoms, 3×3×3 k-mesh, 6×6×6 k-mesh for the density of states): 58 s on 16 vCPUs (AMD EPYC)."]}}